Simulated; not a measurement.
{"formula": "CaCuMnSe3", "space_group": "P2_1/m", "property": "Bader charges", "method": {"name": "r²SCAN, with Bader's analysis of the density", "program": "our DFT code", "known_error": "In our tests on over 100 crystals, our DFT code's and VASP's mean charges of an element differed by 0.01 e in the median, and by about 0.3 e at most, in perchlorates, where our DFT code's match a calculation with all the electrons."}, "notes": ["Sites are numbered by element in the order of the structure's list, and are given only where an element's atoms differ by 0.05 e or more.", "A Bader charge is not an oxidation state: in a salt it's usually smaller, and in an alloy it also counts how the atoms share the space.", "Our own script averages the atoms' charges, and gives any maximum of the density on a bond between two like atoms of a non-metal or metalloid to those atoms.", "Electrons between the atoms, as in an electride, count as an atom's unless the density has a maximum there.", "The remaining notes are on the crystal's structure and ground state.", "Without a U, r²SCAN can turn an insulating sulfide or selenide with moments into a metal, as r²SCAN did GaV₄S₈ in our tests, though most such metals had no gap in HSE06 either.", "r²SCAN can give a metal moments that are too large, or that the real one lacks, and can choose the wrong order."], "values": {"mean_charges_e": {"Ca": 1.5, "Cu": 0.32, "Mn": 1.22, "Se": -1.01}, "charges_of_unlike_sites_e": {"Se1": -1.1, "Se2": -1.06, "Se3": -0.88}, "mean_basin_volumes_Å3": {"Ca": 14.0, "Cu": 12.9, "Mn": 11.6, "Se": 29.7}}, "structure": {"cell": {"a": 7.873, "b": 3.892, "c": 8.577, "beta": 103.82}, "sites": [["Ca", "2e", 0.1907, 0.25, 0.2379], ["Cu", "2e", 0.0789, 0.25, 0.582], ["Mn", "2e", 0.672, 0.25, 0.1563], ["Se", "2e", 0.1034, 0.25, 0.8697], ["Se", "2e", 0.5632, 0.25, 0.8487], ["Se", "2e", 0.7532, 0.25, 0.4693]], "relaxed_in": "r²SCAN", "starting_structure": "a calculated one from the Alexandria database"}, "ground_state": {"method": "r²SCAN", "program": "our DFT code", "energy_above_hull_meV_per_atom": 85, "magnetic_order": "ferromagnetic"}, "run_times": {"this_property": ["Our DFT code, r²SCAN single point with Bader charges (12 atoms, 396 k-points, spin-polarised): 92 s on 16 vCPUs (AMD EPYC)."]}}